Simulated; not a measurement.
{"material": "amorphous SiO₂/largely crystalline HfO₂ with an oxide layer of 75% W and 25% Mo", "family": "dipole layers between amorphous silica and largely crystalline hafnia", "design": {"dopant": "W", "codopant": "Mo", "share": 25}, "added_cations_1e14_per_cm2": {"Mo": 1.81, "W": 5.44}, "method": "Learned potentials made this structure. NEP89 quenched the two films, and PET-MAD relaxed them, and then, with every mass set to 25 u, melted the middle of the stack at 5000 K, held it at 3200 K for 4.5 ps, cooled it to 1400 K in 9 ps and then to 100 K, and relaxed it. r²SCAN at 500 eV (PAW, Γ point, dipole correction) then relaxed it for up to 12 steps, towards 0.12 eV/Å. Atoms tagged 0 stayed where the potentials put them, and those tagged 2 moved as one body. The undoped stacks' and crystalline oxides' values were calculated beforehand in the DFT code, with the same PAW files. A threshold shift is the vacuum step of a blank, which is the same stack with a layer of HfO₂, less this stack's.", "check_against_measurements": "This method missed its check: for six elements, differences between mean shifts were 0.32 V off, where 0.25 was allowed and predicting no change gives 0.44. That supports a large change's direction, and not its size. The other quantities are unchecked. No measured shift was compared for Mo. No measured shift was compared for W.", "limits": "There is no silicon channel, gate metal or fixed charge, and the layer was put at the interface by hand. The potentials have no explicit long-range electrostatics. PET-MAD's energies favour large dipoles more than r²SCAN's do, so it probably exaggerates differences between layers. The slab's free faces can set its gap. The melt's height is fixed by an assumed volume for each oxide, which the added thickness mostly repeats.", "note": "This is one small glass. Its step scatters from glass to glass by 0.6 to 1.2 V, depending on the layer, so only the mean of many is a prediction. A state's shares are as the DFT code divides it among the atoms, and another division would give other shares.", "zero_of_the_shifts": "The blank only adds HfO₂ to HfO₂, which should shift nothing, yet its vacuum step lies 0.26 ± 0.05 V from that of the stack with no layer, for an unknown cause. So the zero of these shifts is unsure by about that much, and those from the blank were mostly more negative than the measured ones. This layer's mean shift is negative from the blank and positive from the stack with no layer, so the calculation doesn't show which way it moves a threshold.", "threshold_shift_of_all_cells_V": {"mean": -0.197, "standard_error": 0.074, "cells": 125, "mean_from_the_stack_with_no_layer": 0.069}, "r2SCAN": {"vacuum_step_hafnia_less_silica_eV": -0.866, "slab_gap_eV": 2.625, "highest_filled_state_shares": {"O": 0.95, "Si": 0.0, "Hf": 0.05, "Mo": 0.0, "W": 0.0}, "lowest_empty_state_shares": {"O": 0.41, "Si": 0.0, "Hf": 0.03, "Mo": 0.14, "W": 0.42}, "threshold_shift_V": -0.499, "largest_force_left_eV_per_angstrom": 0.076, "dopants": {"Mo": {"effective_coordination_number": 3.9, "oxygen_bond_angstrom": 1.781, "share_of_its_oxygens_on_Si": 0.12, "share_of_its_oxygens_on_Hf": 0.62}, "W": {"effective_coordination_number": 4.36, "oxygen_bond_angstrom": 1.822, "share_of_its_oxygens_on_Si": 0.16, "share_of_its_oxygens_on_Hf": 0.4}}, "Si_O_Si_bridges": 45, "oxygens_on_one_Si": 6, "O_O_bonds": 0}, "structure_from_the_learned_potentials": {"cell_angstrom": [10.5, 10.5, 31.0], "elements": "O O O O O Si Si O Si Si Si Si O O O O O O Si O O O Si O Si Si O Si Si O O O O O O Si O O O O Si O O O O Si Si Si O O O Si Si Si O O O O O O O Si O O O Si O O Si Si O O Hf O O O Hf Hf O O O O Hf O O Hf O O Hf O Hf O O O Hf O O O O O Hf Hf O O O O O O O Hf O O O O O O O Hf Hf Hf Hf O O O O O Hf O O Hf Hf O O Hf Hf O O Hf Hf O Hf Hf O O O O O O O O Mo W O O O O Mo O O O W O O W O W W O W O O O O O O O", "tags": "00011101110100101100001110110011101000110001010010101100001001111000111112211211212111211122221112222112222221121112112221112222221211211211122111111111111111111111111111111111", "positions_angstrom": [[0.65, 7.372, 8.712], [7.923, 1.244, 8.941], [8.606, 9.774, 5.928], [0.731, 1.545, 13.951], [2.651, 10.103, 11.081], [7.539, 7.0, 10.097], [7.054, 9.508, 6.371], [6.553, 8.234, 10.381], [8.062, 2.853, 9.302], [4.261, 3.931, 13.355], [3.577, 5.791, 7.303], [3.407, 8.737, 11.472], [9.646, 9.429, 8.236], [1.666, 3.479, 5.376], [9.046, 7.546, 10.245], [0.365, 2.667, 7.474], [0.471, 3.606, 12.432], [3.551, 7.689, 10.212], [6.63, 6.561, 7.106], [2.725, 1.775, 6.998], [2.504, 6.864, 6.704], [7.392, 6.573, 8.551], [9.602, 1.658, 14.05], [0.692, 1.416, 11.144], [6.089, 4.564, 10.995], [6.426, 0.661, 8.678], [5.764, 0.287, 10.103], [10.111, 2.544, 11.524], [10.016, 9.482, 6.668], [9.395, 3.806, 5.603], [9.362, 3.134, 10.232], [7.239, 5.734, 11.079], [4.834, 9.24, 12.014], [0.58, 0.2, 6.484], [4.586, 3.382, 14.808], [1.262, 1.297, 7.487], [8.175, 3.65, 7.916], [7.003, 2.709, 5.677], [6.723, 3.375, 10.078], [4.818, 5.33, 10.355], [0.353, 3.848, 6.327], [1.536, 0.612, 8.916], [5.041, 6.431, 7.395], [3.446, 6.676, 18.61], [3.737, 4.37, 6.557], [2.544, 6.317, 12.816], [5.783, 1.675, 5.986], [3.136, 2.977, 5.992], [9.576, 5.703, 15.357], [4.432, 2.27, 5.259], [10.449, 3.941, 17.609], [7.929, 3.869, 6.33], [3.387, 6.055, 10.149], [1.285, 0.125, 10.42], [6.676, 9.743, 7.944], [6.801, 7.912, 6.201], [5.627, 1.62, 7.621], [6.175, 0.134, 5.544], [3.791, 5.496, 13.426], [0.434, 5.36, 6.944], [0.163, 8.031, 6.251], [10.125, 8.409, 9.42], [0.297, 9.354, 10.53], [5.531, 3.85, 12.339], [2.752, 7.914, 12.695], [0.928, 6.899, 7.157], [2.892, 5.455, 8.734], [7.207, 5.324, 6.219], [6.126, 9.58, 11.137], [1.507, 2.932, 13.523], [2.317, 5.708, 11.319], [2.982, 2.995, 12.866], [8.487, 10.456, 21.626], [1.465, 0.123, 23.728], [10.209, 8.229, 25.738], [6.778, 4.169, 21.834], [6.991, 2.692, 20.398], [3.212, 1.54, 24.212], [8.428, 4.149, 19.798], [2.987, 3.356, 17.898], [6.713, 0.17, 25.683], [6.681, 9.326, 21.904], [10.21, 6.788, 24.215], [1.761, 5.639, 16.622], [8.866, 1.672, 17.245], [8.549, 5.278, 21.677], [4.96, 7.903, 23.924], [3.099, 6.414, 21.995], [10.023, 8.316, 19.43], [9.812, 9.841, 18.158], [4.961, 9.376, 25.313], [8.472, 5.375, 23.729], [3.211, 0.171, 25.684], [8.458, 7.901, 23.927], [1.274, 10.342, 21.569], [3.332, 1.323, 22.034], [5.637, 4.369, 18.48], [6.707, 8.229, 25.741], [4.961, 2.654, 23.921], [6.713, 5.419, 25.684], [4.961, 4.126, 25.312], [1.093, 5.016, 21.721], [4.554, 1.412, 16.89], [10.214, 5.42, 25.688], [3.211, 5.421, 25.686], [3.212, 8.231, 25.739], [8.472, 0.123, 23.729], [1.464, 5.373, 23.729], [10.213, 0.169, 25.686], [3.096, 2.231, 20.238], [10.072, 6.863, 17.898], [8.462, 2.652, 23.926], [2.808, 3.965, 21.241], [3.131, 9.275, 21.806], [10.204, 1.058, 22.194], [1.461, 7.901, 23.928], [10.088, 9.212, 21.322], [3.265, 7.689, 20.44], [3.21, 6.791, 24.213], [6.709, 6.79, 24.215], [1.462, 9.376, 25.314], [4.98, 8.767, 20.168], [4.334, 0.62, 19.635], [7.152, 5.114, 14.442], [4.966, 0.127, 23.728], [10.213, 2.979, 25.736], [8.462, 9.375, 25.314], [6.71, 2.98, 25.737], [1.464, 2.652, 23.924], [1.464, 4.125, 25.313], [6.735, 7.792, 20.471], [3.214, 2.979, 25.738], [7.026, 6.709, 22.116], [4.782, 4.771, 21.662], [6.71, 1.542, 24.213], [10.237, 6.519, 22.122], [1.522, 1.076, 20.066], [8.465, 4.125, 25.313], [4.886, 10.305, 21.609], [6.746, 1.351, 21.926], [5.032, 3.419, 16.687], [10.213, 1.538, 24.212], [4.962, 5.376, 23.727], [0.487, 5.225, 19.753], [1.176, 1.719, 16.788], [6.926, 3.148, 16.249], [8.673, 1.283, 20.021], [0.74, 8.2, 15.738], [8.163, 5.131, 17.323], [10.053, 3.923, 21.976], [5.069, 6.079, 18.127], [8.351, 0.468, 18.317], [1.486, 8.412, 19.899], [6.567, 1.448, 18.831], [7.28, 9.984, 12.209], [1.635, 3.672, 14.997], [1.499, 3.357, 16.842], [8.068, 9.23, 19.824], [1.272, 6.168, 13.79], [4.995, 3.052, 20.529], [9.497, 5.284, 18.667], [9.024, 1.864, 12.533], [5.167, 6.176, 20.353], [0.693, 6.509, 15.519], [8.914, 0.334, 14.662], [7.36, 9.928, 14.081], [5.166, 0.143, 17.968], [9.236, 3.038, 14.836], [8.143, 4.356, 15.583], [4.292, 9.241, 17.524], [7.378, 8.32, 14.645], [6.906, 10.052, 17.418], [5.966, 0.188, 14.703], [8.653, 6.638, 19.946], [4.793, 5.554, 16.451], [6.366, 7.251, 18.326]]}, "structure_after_r2SCAN": {"cell_angstrom": [10.5, 10.5, 31.0], "elements": "O O O O O Si Si O Si Si Si Si O O O O O O Si O O O Si O Si Si O Si Si O O O O O O Si O O O O Si O O O O Si Si Si O O O Si Si Si O O O O O O O Si O O O Si O O Si Si O O Hf O O O Hf Hf O O O O Hf O O Hf O O Hf O Hf O O O Hf O O O O O Hf Hf O O O O O O O Hf O O O O O O O Hf Hf Hf Hf O O O O O Hf O O Hf Hf O O Hf Hf O O Hf Hf O Hf Hf O O O O O O O O Mo W O O O O Mo O O O W O O W O W W O W O O O O O O O", "tags": "00011101110100101100001110110011101000110001010010101100001001111000111112211211212111211122221112222112222221121112112221112222221211211211122111111111111111111111111111111111", "positions_angstrom": [[0.65, 7.372, 8.712], [7.923, 1.244, 8.941], [8.606, 9.774, 5.928], [0.815, 1.654, 14.022], [2.7, 10.121, 11.035], [7.551, 7.022, 10.094], [7.054, 9.508, 6.371], [6.598, 8.279, 10.383], [8.071, 2.855, 9.318], [4.324, 4.049, 13.499], [3.577, 5.791, 7.303], [3.448, 8.755, 11.444], [9.646, 9.429, 8.236], [1.666, 3.479, 5.376], [9.062, 7.55, 10.243], [0.365, 2.667, 7.474], [0.57, 3.635, 12.392], [3.596, 7.687, 10.196], [6.63, 6.561, 7.106], [2.725, 1.775, 6.998], [2.504, 6.864, 6.704], [7.392, 6.573, 8.551], [9.69, 1.704, 14.183], [0.657, 1.363, 11.196], [6.112, 4.593, 11.032], [6.426, 0.661, 8.678], [5.779, 0.304, 10.114], [10.144, 2.556, 11.576], [10.016, 9.482, 6.668], [9.395, 3.806, 5.603], [9.37, 3.094, 10.267], [7.248, 5.774, 11.093], [4.869, 9.242, 12.013], [0.58, 0.2, 6.484], [4.71, 3.559, 14.966], [1.262, 1.297, 7.487], [8.175, 3.65, 7.916], [7.003, 2.709, 5.677], [6.752, 3.388, 10.132], [4.843, 5.309, 10.334], [0.353, 3.848, 6.327], [1.536, 0.612, 8.916], [5.041, 6.431, 7.395], [3.565, 6.695, 19.135], [3.737, 4.37, 6.557], [2.532, 6.37, 12.814], [5.783, 1.675, 5.986], [3.136, 2.977, 5.992], [9.664, 5.553, 15.674], [4.432, 2.27, 5.259], [10.69, 4.061, 17.987], [7.929, 3.869, 6.33], [3.42, 6.051, 10.145], [1.303, 0.125, 10.425], [6.676, 9.743, 7.944], [6.801, 7.912, 6.201], [5.627, 1.62, 7.621], [6.175, 0.134, 5.544], [3.757, 5.587, 13.52], [0.434, 5.36, 6.944], [0.163, 8.031, 6.251], [10.137, 8.414, 9.42], [0.338, 9.336, 10.528], [5.572, 3.987, 12.441], [2.764, 7.958, 12.662], [0.928, 6.899, 7.157], [2.892, 5.455, 8.734], [7.207, 5.324, 6.219], [6.168, 9.613, 11.16], [1.552, 3.049, 13.575], [2.373, 5.71, 11.332], [3.071, 3.069, 13.029], [8.64, 10.329, 22.225], [1.635, -0.055, 24.34], [10.38, 8.05, 26.35], [6.965, 4.009, 22.477], [7.191, 2.586, 21.041], [3.382, 1.362, 24.824], [8.55, 4.084, 20.336], [3.095, 3.661, 17.67], [6.884, -0.008, 26.295], [6.879, 9.142, 22.517], [10.38, 6.61, 24.827], [1.801, 5.885, 16.644], [9.125, 1.703, 17.866], [8.706, 5.166, 22.267], [5.131, 7.725, 24.536], [3.294, 6.282, 22.588], [10.13, 8.248, 20.026], [10.005, 9.803, 18.77], [5.132, 9.198, 25.925], [8.643, 5.197, 24.341], [3.382, -0.007, 26.296], [8.629, 7.723, 24.539], [1.412, 10.098, 22.18], [3.638, 1.198, 22.693], [5.544, 4.323, 18.809], [6.878, 8.051, 26.353], [5.131, 2.476, 24.533], [6.883, 5.241, 26.296], [5.132, 3.948, 25.924], [1.235, 4.831, 22.32], [4.736, 1.56, 17.465], [10.385, 5.242, 26.3], [3.382, 5.243, 26.298], [3.383, 8.053, 26.351], [8.643, -0.055, 24.341], [1.634, 5.195, 24.341], [10.384, -0.009, 26.298], [3.344, 2.045, 20.988], [10.171, 6.812, 18.536], [8.632, 2.474, 24.538], [2.99, 3.824, 21.876], [3.308, 9.145, 22.424], [10.372, 0.865, 22.797], [1.631, 7.723, 24.54], [10.172, 9.021, 21.956], [3.415, 7.578, 21.044], [3.38, 6.613, 24.826], [6.879, 6.612, 24.827], [1.632, 9.198, 25.926], [5.13, 8.627, 20.796], [4.62, 0.545, 20.244], [7.186, 5.049, 15.025], [5.137, -0.051, 24.34], [10.384, 2.801, 26.348], [8.632, 9.197, 25.926], [6.88, 2.802, 26.349], [1.635, 2.474, 24.536], [1.634, 3.947, 25.925], [6.889, 7.647, 21.033], [3.384, 2.801, 26.35], [7.118, 6.528, 22.696], [4.978, 4.7, 22.228], [6.881, 1.364, 24.825], [10.416, 6.347, 22.719], [1.773, 0.893, 20.754], [8.635, 3.947, 25.925], [5.109, 10.128, 22.231], [6.884, 1.183, 22.517], [5.08, 3.566, 16.891], [10.383, 1.36, 24.824], [5.133, 5.198, 24.339], [0.607, 5.055, 20.32], [1.291, 1.914, 16.777], [7.002, 3.02, 16.692], [8.866, 1.191, 20.633], [0.398, 8.179, 15.775], [8.342, 4.986, 17.802], [10.183, 3.761, 22.539], [5.157, 6.08, 18.573], [8.568, 0.463, 18.881], [1.604, 8.344, 20.586], [6.804, 1.434, 19.41], [7.307, 10.044, 12.234], [1.543, 3.911, 14.979], [1.534, 3.566, 16.853], [8.192, 9.152, 20.377], [1.187, 6.285, 13.694], [5.204, 3.039, 21.032], [9.66, 5.199, 19.196], [9.081, 2.002, 12.686], [5.3, 6.055, 20.864], [0.66, 6.525, 15.473], [9.065, 0.305, 14.684], [7.493, 9.936, 14.108], [5.401, 0.266, 18.494], [9.272, 2.938, 15.154], [8.226, 4.217, 16.069], [4.566, 9.339, 18.064], [7.528, 8.308, 14.603], [7.125, 10.153, 17.896], [6.14, 0.169, 14.843], [8.786, 6.538, 20.551], [4.983, 5.724, 16.833], [6.517, 7.156, 18.893]]}, "run_times": ["melt and quench of 2 cells with the learned potential PET-MAD, 64 runs (176 atoms): 2,081 to 5,469 s each on 4 vCPUs (AMD EPYC, Intel Xeon).", "r²SCAN relaxation, 127 runs (176 atoms): 154 to 815 s each on 16 vCPUs (AMD EPYC, Intel Xeon).", "HSE06 single point, 4 runs (176 atoms): 682 to 804 s each on 16 vCPUs (AMD EPYC, Intel Xeon)."]}